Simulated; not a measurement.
{"material": "TaCr₂ on AlN(000-1)", "family": "contacts to nitride semiconductors", "design": {"semiconductor": "AlN", "face": "(000-1)", "contact": "TaCr2"}, "name": "TaCr₂ on AlN(000-1)", "semiconductor": "AlN", "semiconductor_face": "(000-1)", "contact": "TaCr2", "contact_structure": "relaxed from COD 1527318", "contact_space_group": "P6_3/mmc", "spin": "none, so any magnetic order is left out", "terminating_element": null, "segregated_element": null, "method": "Periodic cells of alternating semiconductor and contact, each with two interfaces and its own orientation of the contact, which takes the strain. The learned potential PET-MAD chose each cell's endings and arrangement. Our DFT code then relaxed all but the semiconductor's middle in r²SCAN (PAW, 480 eV). A barrier joins r²SCAN's Fermi level to the bulk's HSE06 band edges through the electrostatic potential in that middle, with spin–orbit coupling in the valence edge. It is the named face's, and the interface energy is the mean of that face's and the opposite one's. The interface energy is against the bulk semiconductor and the strained contact, whose strain energy is the learned potential's, at the chemical potentials given, which are in the middle of any range that is left free, and against the pure element for any added atoms. That with no reservoir has each cell at the potentials that favour it least, of those that the two crystals allow. A relaxation has settled once its forces are under 0.12 eV/Å and the next step promises under 0.03 eV, or once they are under 0.35 eV/Å and two steps have gained under 0.03 eV.", "check_against_measurements": {"summary": "This method failed its comparison with measurements on such contacts. Against published electron barriers of 13 contacts on GaN and AlN, it was 1.16 eV off (root mean square), though studies of n-type and p-type layers differ by more than that among themselves. Within one study, the difference between two contacts was 1.00 eV off, which is worse than the 0.42 eV of predicting none. AlGaN₂, BN, most compounds and interface energies are unchecked. That comparison came before the search was made to favour stoichiometric faces, and a rerun of most of its cases was still worse than predicting none. The calculated gaps of GaN and AlN are 3.15 and 5.61 eV, against a measured 3.43 (Liu et al., MRS Proceedings) and 6.02 (Physical Review B 82, 075208, 2010). So these values are this method's, and aren't known to be a real contact's.", "properties": {}}, "notes": ["with one cell, the barrier is that of the arrangement found, and another search could give a different one", "on this polar face the barrier is rough, as the potential's slope in the semiconductor's middle is followed in a straight line to the face", "every interface is clean and at 0 K; the search lets the outer 3 to 4 Å of each crystal mix, which for a reactive metal can take up most or all of the contact, as that may be only 11 Å thick", "the search is short and can miss the lowest arrangement, and the barriers have no image lowering or band bending", "the k-mesh is shifted to leave out the zone's centre, so states at a band's very edge aren't sampled; a negative barrier means that the Fermi level lies in the band, and its size is rough", "VASP supplied the band edges' small steps from the k-mesh to the true extrema, and the spin–orbit shift", "in choosing the cells, any more or less N than a stoichiometric face has was priced at whichever end of the semiconductor's range of chemical potentials favours it least", "the search could add or remove outer atoms, so the element that meets the contact needn't be the one that usually ends this face"], "electron_barrier_eV": 1.94, "hole_barrier_eV": 3.67, "hse06_band_gap_eV": 5.61, "interface_energy_J_per_m2": 2.86, "interface_energy_with_no_reservoir_J_per_m2": 2.96, "values_are": "means over the cells", "cells_without_a_result": 0, "barrier_standard_error_eV": 0.27, "barrier_standard_error_is": "from the 0.27 eV by which such a contact's cells usually scatter", "chemical_potentials_against_the_elements_eV": {"Al": -1.63, "N": -1.63, "Ta": -0.16, "Cr": -0.08}, "cells": [{"contact_face": "(0001)", "contact_strains_percent": [-2.6, -2.6], "area_angstrom2": 58.5, "formula": "Al63Cr39N63Ta24", "electron_barrier_eV": 1.94, "hole_barrier_eV": 3.67, "interface_energy_J_per_m2": 2.86, "rough_electron_barrier_at_the_opposite_face_eV": 2.96, "k_mesh": [4, 4, 1], "largest_force_eV_per_angstrom": 0.09, "relaxation_settled": true, "thickest_mixed_layer_angstrom": 0.0, "contact_atoms": 63, "contact_atoms_over_3.6_angstrom_from_the_semiconductors": 45, "structure_from_the_learned_potential": {"lattice_angstrom": [[6.212, 5.38, 0.0], [-7.765, 2.69, 0.0], [4.138, 1.786, 37.478]], "species": ["Cr", "Cr", "Cr", "Cr", "Cr", "Cr", "Cr", "Cr", "Cr", "Ta", "Ta", "Ta", "Cr", "Cr", "Cr", "Ta", "Ta", "Ta", "Al", "Al", "Al", "Al", "Al", "Al", "Al", "N", "N", "N", "N", "N", "N", "N", "Al", "Al", "Al", "Al", "Al", "Al", "Al", "N", "N", "N", "N", "N", "N", "N", "Al", "Al", "Al", "Al", "Al", "Al", "Al", "N", "N", "N", "N", "N", "N", "N", "Al", "Al", "Al", "Al", "Al", "Al", "Al", "N", "N", "N", "N", "N", "N", "N", "Al", "Al", "Al", "Al", "Al", "Al", "Al", "N", "N", "N", "N", "N", "N", "N", "Al", "Al", "Al", "Al", "Al", "Al", "Al", "N", "N", "N", "N", "N", "N", "N", "Al", "Al", "Al", "Al", "Al", "Al", "Al", "N", "N", "N", "N", "N", "N", "N", "Al", "Al", "Al", "Al", "Al", "Al", "Al", "N", "N", "N", "N", "N", "N", "N", "Al", "Al", "Al", "Al", "Al", "Al", "Al", "N", "N", "N", "N", "N", "N", "N", "Ta", "Ta", "Ta", "Cr", "Cr", "Cr", "Ta", "Ta", "Ta", "Cr", "Cr", "Cr", "Cr", "Cr", "Cr", "Cr", "Cr", "Cr", "Ta", "Ta", "Ta", "Cr", "Cr", "Cr", "Ta", "Ta", "Ta", "Cr", "Cr", "Cr", "Cr", "Cr", "Cr", "Cr", "Cr", "Cr", "Ta", "Ta", "Ta", "Cr", "Cr", "Cr", "Ta", "Ta", "Ta"], "cartesian_positions_angstrom": [[-4.671, 1.804, -14.916], [-0.757, 0.454, -14.913], [2.33, 3.12, -14.914], [0.759, 4.941, -14.902], [-2.307, 2.253, -14.902], [-3.104, 6.254, -14.902], [-3.882, 4.048, -14.883], [-0.008, 2.681, -14.883], [-0.76, 6.721, -14.886], [3.109, 5.38, -13.512], [-6.209, 3.588, -13.32], [-1.549, 4.484, -13.27], [-3.512, 2.779, -12.716], [0.905, 3.64, -12.716], [-2.049, 7.035, -12.72], [-1.059, 1.606, -12.564], [0.694, 6.351, -12.567], [-4.291, 5.495, -12.566], [3.106, 5.379, -10.555], [-4.684, 2.743, -10.3], [-7.704, 2.684, -10.3], [1.52, 2.638, -10.297], [-0.05, 5.293, -10.172], [-3.006, 5.375, -10.166], [-1.6, 2.777, -10.168], [3.126, 3.569, -9.787], [-1.548, 0.921, -9.788], [1.53, 6.266, -9.785], [-6.211, 3.585, -9.616], [-1.523, 6.298, -9.581], [-3.14, 3.598, -9.579], [0.007, 3.55, -9.58], [3.108, 3.587, -7.804], [1.552, 6.275, -7.804], [-1.554, 0.898, -7.805], [-6.212, 3.586, -7.727], [-1.546, 6.294, -7.684], [-3.124, 3.582, -7.683], [0.013, 3.573, -7.684], [3.106, 5.379, -7.237], [-3.113, 5.39, -7.174], [-1.557, 2.677, -7.174], [0.013, 5.381, -7.173], [-4.67, 2.666, -7.166], [1.58, 2.692, -7.166], [-0.015, 0.021, -7.166], [-4.664, 2.678, -5.258], [-3.112, 5.386, -5.259], [-1.554, 2.681, -5.259], [0.01, 5.382, -5.259], [-0.007, 0.011, -5.259], [1.567, 2.691, -5.258], [3.107, 5.38, -5.291], [-6.212, 3.586, -4.684], [3.108, 3.595, -4.684], [-3.109, 3.586, -4.693], [-1.551, 6.278, -4.693], [-1.562, 0.893, -4.684], [0.001, 3.583, -4.693], [1.56, 6.269, -4.684], [-6.212, 3.586, -2.781], [3.106, 3.586, -2.781], [-3.106, 3.586, -2.781], [-1.553, 6.276, -2.781], [-1.553, 0.897, -2.781], [0.0, 3.586, -2.781], [1.553, 6.276, -2.781], [-4.659, 2.69, -2.193], [-3.106, 5.38, -2.193], [-1.553, 2.69, -2.193], [0.0, 5.38, -2.193], [0.0, 0.0, -2.193], [1.553, 2.69, -2.193], [3.106, 5.38, -2.193], [-4.659, 2.69, -0.294], [-3.106, 5.38, -0.294], [-1.553, 2.69, -0.294], [0.0, 5.38, -0.294], [0.0, 0.0, -0.294], [1.553, 2.69, -0.294], [3.106, 5.38, -0.294], [-6.212, 3.586, 0.294], [3.106, 3.586, 0.294], [-3.106, 3.586, 0.294], [-1.553, 6.276, 0.294], [-1.553, 0.897, 0.294], [0.0, 3.586, 0.294], [1.553, 6.276, 0.294], [-6.212, 3.586, 2.193], [3.106, 3.586, 2.193], [-3.106, 3.586, 2.193], [-1.553, 6.276, 2.193], [-1.553, 0.897, 2.193], [0.0, 3.586, 2.193], [1.553, 6.276, 2.193], [-4.659, 2.69, 2.781], [-3.106, 5.38, 2.781], [-1.553, 2.69, 2.781], [0.0, 5.38, 2.781], [0.0, 0.0, 2.781], [1.553, 2.69, 2.781], [3.106, 5.38, 2.781], [-4.661, 2.688, 4.664], [-3.112, 5.388, 4.672], [-1.552, 2.69, 4.668], [0.001, 5.383, 4.664], [0.004, -0.002, 4.664], [1.565, 2.691, 4.672], [3.103, 5.37, 4.672], [-6.211, 3.585, 5.292], [3.106, 3.586, 5.335], [-3.116, 3.592, 5.268], [-1.553, 6.277, 5.292], [-1.553, 0.884, 5.269], [0.01, 3.591, 5.268], [1.552, 6.275, 5.292], [0.023, 3.592, 7.132], [-3.123, 3.604, 7.132], [-1.56, 0.873, 7.133], [1.554, 6.276, 7.168], [-1.554, 6.275, 7.169], [-6.212, 3.588, 7.168], [3.106, 3.586, 7.248], [-1.553, 2.69, 7.661], [-0.004, 5.379, 7.804], [-7.762, 2.693, 7.804], [-4.656, 2.686, 7.804], [1.526, 2.671, 7.832], [-3.076, 5.366, 7.833], [3.102, 5.412, 7.832], [-1.553, 2.69, 9.451], [-0.066, 5.364, 9.665], [-4.611, 2.64, 9.666], [0.021, 0.066, 9.667], [1.514, 2.657, 9.732], [-3.057, 5.363, 9.733], [3.096, 5.43, 9.734], [3.106, 3.586, 10.107], [-1.513, 0.992, 10.296], [-0.104, 3.572, 10.298], [-3.042, 3.503, 10.3], [-1.558, 6.369, 10.413], [-6.127, 3.544, 10.414], [1.474, 6.225, 10.415], [-0.0, 7.168, 11.989], [-1.554, 2.685, 12.005], [3.105, 3.584, 12.126], [0.533, 4.361, 12.152], [5.062, 5.424, 12.153], [-4.048, 3.663, 12.154], [-2.055, 5.428, 12.923], [1.072, 1.747, 12.924], [2.535, 6.259, 12.925], [-0.527, 3.563, 14.376], [-2.827, 3.132, 14.377], [-1.304, 1.354, 14.38], [-1.28, 7.614, 14.391], [-5.184, 2.673, 14.393], [0.253, 5.832, 14.394], [4.133, 4.483, 14.454], [-4.391, 4.929, 14.456], [1.812, 4.017, 14.455], [1.031, 1.775, 15.949], [2.582, 6.278, 15.951], [-2.059, 5.372, 15.949], [0.519, 4.471, 16.423], [-4.141, 3.581, 16.423], [5.175, 5.372, 16.423], [-1.554, 2.682, 16.954], [0.001, 7.163, 16.963], [3.107, 3.58, 16.986], [0.779, 3.102, 18.493], [-3.878, 2.212, 18.498], [-2.321, 6.688, 18.501], [0.015, 0.901, 18.489], [1.574, 5.392, 18.504], [-3.083, 4.494, 18.5], [-5.46, 4.036, 18.496], [3.856, 5.834, 18.503], [-0.797, 4.93, 18.496], [-1.561, 2.681, 20.031], [0.005, 7.159, 20.034], [3.109, 3.587, 20.039], [0.515, 4.475, 20.553], [-4.14, 3.582, 20.553], [5.178, 5.37, 20.554], [1.034, 1.785, 21.012], [2.588, 6.27, 21.092], [-2.071, 5.372, 21.073]]}, "structure_relaxed_in_r2scan": {"lattice_angstrom": [[6.212, 5.38, 0.0], [-7.765, 2.69, 0.0], [4.138, 1.797, 37.544]], "species": ["Cr", "Cr", "Cr", "Cr", "Cr", "Cr", "Cr", "Cr", "Cr", "Ta", "Ta", "Ta", "Cr", "Cr", "Cr", "Ta", "Ta", "Ta", "Al", "Al", "Al", "Al", "Al", "Al", "Al", "N", "N", "N", "N", "N", "N", "N", "Al", "Al", "Al", "Al", "Al", "Al", "Al", "N", "N", "N", "N", "N", "N", "N", "Al", "Al", "Al", "Al", "Al", "Al", "Al", "N", "N", "N", "N", "N", "N", "N", "Al", "Al", "Al", "Al", "Al", "Al", "Al", "N", "N", "N", "N", "N", "N", "N", "Al", "Al", "Al", "Al", "Al", "Al", "Al", "N", "N", "N", "N", "N", "N", "N", "Al", "Al", "Al", "Al", "Al", "Al", "Al", "N", "N", "N", "N", "N", "N", "N", "Al", "Al", "Al", "Al", "Al", "Al", "Al", "N", "N", "N", "N", "N", "N", "N", "Al", "Al", "Al", "Al", "Al", "Al", "Al", "N", "N", "N", "N", "N", "N", "N", "Al", "Al", "Al", "Al", "Al", "Al", "Al", "N", "N", "N", "N", "N", "N", "N", "Ta", "Ta", "Ta", "Cr", "Cr", "Cr", "Ta", "Ta", "Ta", "Cr", "Cr", "Cr", "Cr", "Cr", "Cr", "Cr", "Cr", "Cr", "Ta", "Ta", "Ta", "Cr", "Cr", "Cr", "Ta", "Ta", "Ta", "Cr", "Cr", "Cr", "Cr", "Cr", "Cr", "Cr", "Cr", "Cr", "Ta", "Ta", "Ta", "Cr", "Cr", "Cr", "Ta", "Ta", "Ta"], "cartesian_positions_angstrom": [[-4.685, 1.786, -14.963], [-0.768, 0.474, -14.96], [2.347, 3.116, -14.964], [0.76, 4.932, -14.952], [-2.317, 2.244, -14.951], [-3.105, 6.255, -14.953], [-3.88, 4.022, -14.923], [0.01, 2.693, -14.923], [-0.783, 6.723, -14.931], [3.102, 5.379, -13.562], [-6.21, 3.585, -13.355], [-1.558, 4.477, -13.303], [-3.572, 2.805, -12.776], [0.906, 3.588, -12.776], [-2.012, 7.072, -12.777], [-1.092, 1.619, -12.618], [0.686, 6.309, -12.622], [-4.26, 5.517, -12.613], [3.104, 5.381, -10.531], [-4.67, 2.75, -10.332], [-7.711, 2.67, -10.333], [1.508, 2.651, -10.331], [-0.043, 5.293, -10.198], [-3.008, 5.38, -10.199], [-1.603, 2.774, -10.199], [3.121, 3.575, -9.776], [-1.552, 0.916, -9.772], [1.537, 6.271, -9.769], [-6.213, 3.586, -9.637], [-1.519, 6.288, -9.582], [-3.132, 3.608, -9.578], [-0.004, 3.552, -9.579], [3.108, 3.587, -7.826], [1.553, 6.275, -7.824], [-1.554, 0.898, -7.826], [-6.212, 3.586, -7.764], [-1.546, 6.291, -7.71], [-3.121, 3.584, -7.708], [0.01, 3.574, -7.708], [3.106, 5.379, -7.223], [-3.115, 5.392, -7.162], [-1.558, 2.676, -7.16], [0.015, 5.382, -7.161], [-4.671, 2.669, -7.163], [1.578, 2.69, -7.164], [-0.013, 0.021, -7.164], [-4.665, 2.679, -5.27], [-3.112, 5.387, -5.267], [-1.556, 2.681, -5.266], [0.009, 5.382, -5.267], [-0.007, 0.011, -5.271], [1.566, 2.69, -5.271], [3.106, 5.38, -5.301], [-6.212, 3.586, -4.675], [3.107, 3.595, -4.675], [-3.11, 3.588, -4.682], [-1.55, 6.279, -4.682], [-1.561, 0.893, -4.675], [0.002, 3.583, -4.681], [1.56, 6.271, -4.675], [-6.212, 3.586, -2.781], [3.106, 3.586, -2.781], [-3.106, 3.586, -2.781], [-1.553, 6.276, -2.781], [-1.553, 0.897, -2.781], [0.0, 3.586, -2.781], [1.553, 6.276, -2.781], [-4.659, 2.69, -2.193], [-3.106, 5.38, -2.193], [-1.553, 2.69, -2.193], [0.0, 5.38, -2.193], [0.0, 0.0, -2.193], [1.553, 2.69, -2.193], [3.106, 5.38, -2.193], [-4.659, 2.69, -0.294], [-3.106, 5.38, -0.294], [-1.553, 2.69, -0.294], [0.0, 5.38, -0.294], [0.0, 0.0, -0.294], [1.553, 2.69, -0.294], [3.106, 5.38, -0.294], [-6.212, 3.586, 0.294], [3.106, 3.586, 0.294], [-3.106, 3.586, 0.294], [-1.553, 6.276, 0.294], [-1.553, 0.897, 0.294], [0.0, 3.586, 0.294], [1.553, 6.276, 0.294], [-6.212, 3.586, 2.193], [3.106, 3.586, 2.193], [-3.106, 3.586, 2.193], [-1.553, 6.276, 2.193], [-1.553, 0.897, 2.193], [0.0, 3.586, 2.193], [1.553, 6.276, 2.193], [-4.659, 2.69, 2.781], [-3.106, 5.38, 2.781], [-1.553, 2.69, 2.781], [0.0, 5.38, 2.781], [0.0, 0.0, 2.781], [1.553, 2.69, 2.781], [3.106, 5.38, 2.781], [-4.662, 2.688, 4.673], [-3.113, 5.389, 4.682], [-1.553, 2.689, 4.677], [0.0, 5.383, 4.673], [0.003, -0.002, 4.673], [1.565, 2.691, 4.683], [3.102, 5.368, 4.683], [-6.212, 3.585, 5.277], [3.106, 3.586, 5.322], [-3.114, 3.592, 5.254], [-1.553, 6.276, 5.276], [-1.554, 0.886, 5.255], [0.009, 3.59, 5.253], [1.552, 6.276, 5.276], [0.024, 3.593, 7.136], [-3.124, 3.604, 7.136], [-1.559, 0.871, 7.138], [1.558, 6.275, 7.174], [-1.556, 6.272, 7.174], [-6.214, 3.588, 7.176], [3.106, 3.586, 7.267], [-1.553, 2.69, 7.637], [-0.002, 5.378, 7.765], [-7.766, 2.69, 7.769], [-4.655, 2.688, 7.768], [1.524, 2.673, 7.802], [-3.078, 5.362, 7.805], [3.106, 5.411, 7.804], [-1.553, 2.69, 9.447], [-0.052, 5.363, 9.659], [-4.615, 2.653, 9.663], [0.009, 0.053, 9.665], [1.497, 2.651, 9.741], [-3.045, 5.35, 9.746], [3.103, 5.445, 9.746], [3.104, 3.585, 10.068], [-1.508, 0.989, 10.261], [-0.102, 3.583, 10.264], [-3.048, 3.501, 10.269], [-1.539, 6.353, 10.341], [-6.148, 3.536, 10.33], [1.478, 6.243, 10.336], [0.012, 7.183, 11.968], [-1.548, 2.684, 12.01], [3.106, 3.581, 12.085], [0.511, 4.325, 12.185], [5.042, 5.478, 12.205], [-4.009, 3.65, 12.199], [-2.043, 5.456, 12.937], [1.084, 1.747, 12.955], [2.52, 6.256, 12.947], [-0.514, 3.576, 14.378], [-2.838, 3.143, 14.376], [-1.304, 1.34, 14.384], [-1.268, 7.614, 14.398], [-5.192, 2.669, 14.402], [0.256, 5.836, 14.394], [4.128, 4.486, 14.447], [-4.375, 4.943, 14.444], [1.819, 4.008, 14.448], [1.036, 1.776, 15.986], [2.582, 6.274, 15.984], [-2.058, 5.376, 15.982], [0.518, 4.477, 16.447], [-4.144, 3.586, 16.45], [5.184, 5.372, 16.45], [-1.56, 2.682, 16.95], [0.007, 7.164, 16.983], [3.112, 3.588, 16.988], [0.775, 3.108, 18.492], [-3.883, 2.216, 18.513], [-2.316, 6.697, 18.509], [0.015, 0.897, 18.496], [1.576, 5.389, 18.519], [-3.088, 4.498, 18.508], [-5.453, 4.041, 18.503], [3.855, 5.837, 18.512], [-0.797, 4.92, 18.507], [-1.571, 2.679, 20.046], [0.011, 7.155, 20.058], [3.113, 3.6, 20.054], [0.511, 4.476, 20.556], [-4.14, 3.587, 20.561], [5.183, 5.378, 20.553], [1.036, 1.792, 20.985], [2.589, 6.27, 21.09], [-2.073, 5.374, 21.058]]}}], "notes_on_the_results": {"notes": ["the search could add or remove atoms at the chemical potentials given, as if from a reservoir, and the interface energy includes what that gained; had the two crystals been their only source, with pure elements left over, the same cells would give 2.96 J/m², or less if those elements reacted in turn"]}, "run_times": ["structure search with the learned potential PET-MAD, 2 runs (189 to 270 atoms): 712 to 1,079 s each on 16 vCPUs (Intel Xeon).", "r²SCAN relaxation in our DFT code (189 atoms): 391 s on 16 vCPUs (Intel Xeon).", "r²SCAN single point in our DFT code (189 atoms): 2,154 s on 16 vCPUs (Intel Xeon)."]}